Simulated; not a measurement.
{"formula": "Tl2CuBr4", "space_group": "P4/mmm", "property": "Bader charges", "method": {"name": "r²SCAN+U+rVV10 (U = 3 eV on Cu), with Bader's analysis of the density", "program": "our DFT code", "known_error": "In our tests on over 100 crystals, our DFT code's and VASP's mean charges of an element differed by 0.01 e in the median, and by about 0.3 e at most, in perchlorates, where our DFT code's match a calculation with all the electrons."}, "notes": ["A Bader charge is not an oxidation state: in a salt it's usually smaller, and in an alloy it also counts how the atoms share the space.", "Our own script averages the atoms' charges, and gives any maximum of the density on a bond between two like atoms of a non-metal or metalloid to those atoms.", "The values leave out spin–orbit coupling.", "The remaining notes are on the crystal's structure and ground state.", "A non-collinear magnetic order, of which none was calculated, may be lower.", "In our tests on five chlorides and bromides, the gap in r²SCAN with a U was up to 1.5 eV too narrow.", "r²SCAN+U+rVV10 can choose the wrong magnetic order, or give one to a crystal that really has none.", "Where Cu is beyond divalent, the gap and the moments can be false: r²SCAN with a U gave both to LaCuO₃, whose films are paramagnetic metals (Wang et al., arXiv:2504.07369, 2025)."], "values": {"mean_charges_e": {"Tl": 0.7, "Cu": 0.76, "Br": -0.54}, "mean_basin_volumes_Å3": {"Tl": 30.7, "Cu": 16.8, "Br": 35.2}}, "structure": {"cell": {"a": 7.419, "c": 4.233}, "sites": [["Tl", "2e", 0, 0.5, 0.5], ["Cu", "1a", 0, 0, 0], ["Br", "4j", 0.2311, 0.2311, 0]], "relaxed_in": "r²SCAN+U+rVV10 (U = 3 eV on Cu)", "starting_structure": "a calculated one, made by putting other elements into a structure from the Materials Project or the Crystallography Open Database and relaxing it with the learned potential PET-OMat"}, "ground_state": {"method": "r²SCAN+U+rVV10", "program": "our DFT code", "energy_above_hull_meV_per_atom": 43, "magnetic_order": "antiferromagnetic"}, "notes_on_the_results": {"notes": ["The basins leave out 6% of the cell, where the density is under 0.001 electrons per bohr³."]}, "run_times": {"this_property": ["Our DFT code, r²SCAN+U+rVV10 single point with Bader charges (14 atoms, 96 k-points, spin-polarised): 12 s on 16 vCPUs (AMD EPYC)."]}}